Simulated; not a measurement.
{"formula": "Mg3Bi2", "space_group": "P-3m1", "property": "the elastic constants, and the bulk, shear and Young's moduli", "method": {"name": "small strains, starting from the crystal as relaxed in SCAN", "program": "VASP 6.6.1", "run_in": "SCAN", "as_run": ["VASP strained the relaxed crystal, in SCAN."], "in_general": "The cell is strained slightly along each independent direction, its atoms are relaxed, and the elastic constants are read from the stresses, in the ground state's own method and magnetic order. The moduli are Hill's means for a dense polycrystal at 0 K. They say how a perfect crystal gives at first, and nothing of when it yields or breaks. Our DFT code, VASP or ABINIT gives the forces and stresses, and our own scripts fit the constants to them. Outside our DFT code they also relax the atoms, and they correct VASP's stress for its cutoff."}, "notes": ["VASP strained the relaxed crystal, in SCAN."], "structure": {"cell": {"a": 4.659, "c": 7.346}, "sites": [["Mg", "1a", 0, 0, 0], ["Mg", "2d", "1/3", "2/3", 0.3702], ["Bi", "2d", "1/3", "2/3", 0.7787]], "relaxed_in": "SCAN", "starting_structure": "a calculated one from the Materials Project"}, "values": {"bulk_modulus_in_GPa": 41, "shear_modulus_in_GPa": 17, "Young's_modulus_in_GPa": 44}, "notes_on_the_results": {"notes": ["Elastic constants in GPa (atoms relaxed under strains of about 1%, x along a and y in the plane of a and b): C₁₁ = 68.0, C₁₂ = 35.4, C₁₃ = 22.0, C₃₃ = 73.8, C₄₄ = 14.9, C₁₄ = −4.7.", "A polycrystal, by Hill's mean: bulk modulus 40.9 GPa, shear modulus 16.8 GPa, Young's modulus 44.3 GPa, Poisson's ratio 0.32."]}, "run_times": {"this_calculation": ["The learned potential PET-OMat, finite-difference Hessian to precondition DFT's relaxation, 4 runs (5 atoms): 7 s each on 4 vCPUs (AMD EPYC), summing to 28 s.", "VASP, SCAN relaxation in a fixed cell for the elastic constants, 4 runs (5 atoms, 2,025 k-points): from 5.3 min (2 steps) to 11 min (3 steps) on 32 vCPUs, summing to 33 min.", "Together these used 17 vCPU-hours."]}}